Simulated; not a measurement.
{"formula": "Pd8Sb2Se", "space_group": "C2/m", "property": "optical response and colour of a metal", "method": {"name": "r²SCAN", "program": "dft", "known_error": "In our tests on 21 metals, its reflectance near 633 nm missed the measured one by 4 percentage points in the median, but by 19 to 28 in copper, TiN and AuAl₂, and in an earlier test by 38 in VN."}, "notes": ["The spectrum is that of independent particles, without local fields or spin–orbit coupling. The free electrons' damping isn't calculated, but taken as 0.1 eV. The transitions between bands are smeared by 0.1 eV, and their lifetimes, which would smooth peaks and dips, are left out.", "A reflectance is a flat surface's at normal incidence, and the colour is that of its mirror reflection in daylight. They and ε are means over polarisations. The film is free-standing and has that mean ε, and the sunlight is AM1.5G. The sphere is far smaller than the wavelength, and a value for a range is a mean over photon energy.", "The lowest plasmon is taken as the first energy at which ε₁ rises through zero with an ε₂ under 2, or under 5 if that zero is sharp."], "structure": {"cell": {"a": 14.586, "b": 4.33, "c": 6.24, "beta": 111.24}, "sites": [["Pd", "4i", 0.0952, 0, 0.4347], ["Pd", "4i", 0.1636, 0, 0.9402], ["Pd", "4i", 0.3075, 0, 0.7287], ["Pd", "4i", 0.4787, 0, 0.2169], ["Sb", "4i", 0.3217, 0, 0.322], ["Se", "2a", 0, 0, 0]], "relaxed_in": "r²SCAN", "starting_structure": "a calculated one from the Alexandria database"}, "values": {"unscreened_plasma_energy_of_free_electrons_eV": 3.74, "least_unscreened_plasma_energy_over_polarisations_eV": 2.58, "polarisation_of_plasmon_and_onset": "in the direction in which the crystal conducts best", "lowest_plasmon_eV": null, "interband_onset_eV": null, "reflectance_percent": {"450 nm": 46, "550 nm": 49, "633 nm": 52, "650 nm": 53}, "permittivity_at_633_nm": {"ε1": -2.2, "ε2": 15}, "interband_ε2": {"0.5 eV": 74, "0.75 eV": 54, "1 eV": 37, "1.25 eV": 26, "1.5 eV": 21, "2 eV": 14, "3 eV": 11, "5 eV": 6.0}, "plasmonic_quality_−ε1/ε2_at_633_nm": 0.15, "colour_CIELAB": {"L*": 75, "a*": 2, "b*": 3, "C*": 4}, "sunlight_absorbed_by_an_opaque_piece_percent": 42, "daylight_through_a_10_nm_film_percent": 32, "width_of_hyperbolic_range_eV": 0.0, "absorption_of_a_small_sphere_in_water_um2_per_um3": {"400 to 700 nm": 20, "700 to 1350 nm": 5.8}, "mean_interband_ε2_from_800_to_2500_nm": 40}, "ground_state": {"method": "r²SCAN", "program": "dft", "energy_above_hull_meV_per_atom": 58, "magnetic_order": "none"}, "notes_on_the_results": {"notes": ["The free electrons' plasma energy is 3.74 eV (4.2 along c, 4.2 along b and 2.6 perpendicular to the bc plane). The plasmon is given for light polarised in the direction in which the crystal conducts best. That polarisation's ε₁ first rises through zero at 2.41 eV, but with an ε₂ of 11 that is too damped to count as a plasmon. That polarisation has no plasmon up to 24 eV.", "For light polarised in the direction in which the crystal conducts best, the ε₂ of the transitions between bands is already over 1 at 0.3 eV, the lowest energy that is looked at, so no onset is given.", "The absorption of a small sphere of it in water has no strong, clear peak between 0.5 and 5 eV, but rises to 70 μm² per μm³ by 5 eV. The sphere's plasmon needs ε₁ near −3.5 and a small ε₂.", "From 2.40 eV to 3.61 eV, ε₁ is negative for one polarisation and positive for another, and that is the widest of several such stretches. But to count as hyperbolic it has to be larger in size than ε₂ in both, and no such range is 0.05 eV wide. Within that stretch it comes nearest at 2.56 eV, where ε is −1.4 + 14i at 3° from a and 1.0 + 12i nearly perpendicular to the ab plane."]}, "run_times": {"this_property": ["r²SCAN single point with independent-particle optics (11 atoms, 360 k-points, 180-point k-mesh for the optics, 191 bands, k·p interpolation between the k-points): 45 s on 16 vCPUs (AMD EPYC)."]}}